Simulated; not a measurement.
{"fragment": "AlI3", "formula": "AlI3", "covered_by": "Al*, 24 in the cell, or 17.5 a nm²", "face": "γ-TiAl(110)", "about": "Part of a network of reactions for the thermal atomic layer deposition of TiAl on itself. The slab was cut from the crystal at rev-vdW-DF2's lattice (a = 2.808, c = 4.064 Å), and is 8.4 Å thick, with its lowest 57% of atoms held and Al outermost. Its indices are those of the usual four-atom cell, whose a is √2 times that one. In rev-vdW-DF2 it had the lowest surface energy, by only 1 to 3%, of 8 endings of 5 low-index faces that aren't polar, each in its smallest cell, at chemical potentials midway between those of the film's equilibria with its two neighbouring solids. In rev-vdW-DF2's tests of this slab with Cl, CO and an adatom, a finer k-mesh than the energies' moved an energy of adsorption by up to 0.02 eV (1.3%), a wider cell (where the site was the same) by 0.02 eV (1.4%), and more held layers by 0.09 eV (6.0%), where the percentages are of those energies' mean size. The film is taken to be this form of the crystal, though it may grow in another, or be amorphous. The clean slab has no moment in rev-vdW-DF2, but r²SCAN+rVV10 has a magnetic state that is 5 meV an atom lower, which isn't used.", "method": "Plane-wave PAW DFT in our DFT code. rev-vdW-DF2 made the structures and vibrations, from starts that learned potentials proposed, and r²SCAN+rVV10, optB88-vdW and RPBE are single points on those structures. optB88-vdW is close kin to rev-vdW-DF2, so their agreement shows little. RPBE has no dispersion, so it binds large fragments too weakly, to the slab and to each other. A star marks what is adsorbed. Energies are electronic, with no zero-point energy unless they say so. PET-MAD ran with D3 dispersion. The slab is Al48Ti36, with its lowest 48 atoms held, in a cell of 1.37 nm² by 27.5 Å, with a dipole correction. Its k-mesh is 2×2 shifted for structures and 3×3 for energies, which are extrapolated from a Gaussian smearing of 0.2 eV. Each energy had a search for lower electronic states. rev-vdW-DF2's also tested for a magnet, and the other methods have spin only where it found one. In a bond or a structure the slab's atoms are marked (s) and the layer's (l), and z is from the slab's highest atom under the layer alone. Atoms count as bonded within 1.22 times the sum of their covalent radii plus 0.1 Å, and hollows of different stacking aren't told apart. Wavenumbers are with the slab held still, so by the reduced mass the stretch of a bond to one of its atoms is too low, by up to about half where that atom is much the lighter. The layer is held still too, so the stretch of a heavy atom's bond to one of its light atoms can be several times too low. The layer serves as the surface. Its atoms stay near their places in the lowest arrangement found in which all touch the slab, and none of the slab's moves by over about 1.8 Å. Each energy is taken against that layer alone. Whatever the equation names is added to the whole layer. Whether such a layer would form, or last at a process's temperature, isn't tested here.", "the_layer_alone_in_rev-vdW-DF2": {"copies_by_their_bonds": {"Al to 4 Al and 1 Ti": 12, "Al to 1 Al": 12}, "contacts_of_bonding_length_between_copies": {"Al–Al": 72}}, "known_errors": ["Against 9 binding energies of H, O and small molecules on Ru, Rh and Ir, derived from measurements, the mean absolute error was 0.33 eV (29% of the mean size) in rev-vdW-DF2, 0.49 (43%) in r²SCAN+rVV10, 0.33 (29%) in optB88-vdW and 0.29 (25%) in RPBE. In rev-vdW-DF2, all of them were too strong. RPBE's error is mostly that of NH₃ and two alkanes, which it binds too weakly or not at all. In rev-vdW-DF2, 7 differences between them of over 0.2 eV (0.61 on average) were 25% off, and 100% had the right sign. So rev-vdW-DF2 missed our pass mark (0.2 eV and 25%, with differences under 50% off and 85% right in sign). Trends between faces are barely tested. No measured case had a halogen, a precursor or a large ligand, or was on Mo or a compound.", "In all 26 whole reactions that were checked against tabulated enthalpies (of metal halides, carbonyls and RuO₄), all four methods put the way from the gaseous precursor to the film too far uphill, by a mean 1.6 to 1.9 eV a molecule (47% to 57% of the mean size). Their spread doesn't show this error, and how it's shared among the steps is unknown.", "That check is of clean faces. Among spectators only two values were checked, water's binding among O on Ru and CO's barrier to burning among O on Rh (with 0.44 of a layer, against the measured 0.5), and the mean absolute error was 0.18 eV (20% of the mean size) in rev-vdW-DF2, 0.33 (37%) in r²SCAN+rVV10, 0.18 (21%) in optB88-vdW and 0.27 (30%) in RPBE. These are too few for a pass.", "A lower arrangement may exist. A fragment that is no step's reactant has seldom had such a start.", "Of 161 random states and tops on covered faces, a search twice as long from another seed found one lower by over 0.1 eV for 29 (18%), by 1.12 eV at most, and only a higher one for 25. It found one for 1 of the 2 that had none.", "In 14 random cases with no spin in the narrower cells, VASP's r²SCAN+rVV10 gave the saddles' heights over their two ends within 0.008 eV of this program's on average (1.0% of their mean size), and 0.04 eV at worst."], "search": "The learned potential PET-MAD relaxed 112 starts, and then 64 changes to the lowest. The starts brought the free molecule down onto the layer, and as that could bond its centre to the surface, 48 more were docked. Another learned potential relaxed the lowest again, with more starts. DFT relaxed 5 of the proposed structures.", "reaction": "AlI3(g) → AlI3*", "its_energy_eV": {"covered": {"rev-vdW-DF2": -1.8, "r²SCAN+rVV10": -1.83, "optB88-vdW": -1.89, "RPBE": -0.85, "range": "1.04 eV, 65% of their mean size (0.09 eV without RPBE)", "signs": "agree"}}, "in_rev-vdW-DF2": {"bonded": "Al to 1 Al; I to 1 Al (×2)", "bonds_to_the_slab_Å": {"Al1–Al(l)": [2.53], "I2–Al(l)": [2.91], "I4–Al(l)": [2.74]}, "own_bonds_Å": {"Al1–I2": 2.68, "Al1–I3": 2.52, "Al1–I4": 2.73}, "bader_charge_e": -1.02, "bader_charges_e": {"Al1": 1.1, "I2": -0.69, "I3": -0.71, "I4": -0.72}, "work_function_eV": {"the_layer_alone": 4.44, "with_it": 4.77}, "structure_Å": "Al1 0.00 0.00 5.28; I2 -2.62 -0.37 5.73; I3 1.33 -1.18 7.07; I4 0.30 2.69 5.60; Al(l) 0.39 -0.32 2.80; Al(l) -3.58 -0.21 2.98; Al(l) 0.36 2.77 2.86"}, "notes": ["On the clean face it relaxed to AlI2* + I*."], "run_times": ["a search for a fragment's layers with the learned potential PET-MAD (114 atoms): 3,559 s on 16 vCPUs (AMD EPYC).", "anneals by molecular dynamics, and relaxations with a learned potential, and not DFT (108 atoms): 106 s on one shared H100.", "relaxations with a learned potential, and not DFT, 2 runs (108 to 112 atoms): 1 to 18 s each on one shared H100.", "rev-vdW-DF2 relaxation of a slab in our DFT code, 6 runs (108 to 112 atoms): 40 to 341 s each on 16 vCPUs (AMD EPYC, Intel Xeon).", "rev-vdW-DF2 single point on a slab in our DFT code, with a search for lower electronic states, 4 runs (108 to 112 atoms): 56 to 735 s each on 16 vCPUs (AMD EPYC, Intel Xeon).", "a search for a fragment's poses with the learned potential PET-MAD (112 atoms): 680 s on 16 vCPUs (AMD EPYC).", "r²SCAN+rVV10 single point on a slab in our DFT code, with a search for lower electronic states, 2 runs (108 to 112 atoms): 217 to 599 s each on 16 vCPUs (AMD EPYC, Intel Xeon).", "optB88-vdW single point on a slab in our DFT code, with a search for lower electronic states, 2 runs (108 to 112 atoms): 52 to 201 s each on 16 vCPUs (AMD EPYC, Intel Xeon).", "RPBE single point on a slab in our DFT code, with a search for lower electronic states, 2 runs (108 to 112 atoms): 50 to 77 s each on 16 vCPUs (AMD EPYC, Intel Xeon).", "rev-vdW-DF2 force constants of an adsorbate by finite differences in our DFT code (112 atoms): 1,214 s on 16 vCPUs (Intel Xeon)."]}